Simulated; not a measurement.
{"series": "A molecule breaks one of a surface atom's bonds (the etchant: HF; the proton's relay: H₂O; the surface: β-Si₃N₄(10-10) with 4.5 NH₂ and 4.5 NH per nm²; the site: 1; the atom's end groups at first: F; the kind of bond: one to the solid; the earlier steps' gas: HF)", "what_changes": "the number of earlier steps on that atom", "about": "These values are gathered from the members' own records, and the series may have further members that aren't given here. A pair of members is compared in the methods that have both. The methods disagree on it if two put it in opposite orders, each by more than any stated margin, and it's otherwise too close to tell if one is within that margin. Signs are counted likewise. A percentage is null where the mean size is within the margin. Agreement between methods doesn't show that they're right.", "quantities": [{"quantity": "the barrier from the lowest earlier minimum on the surface to the saddle, in eV", "methods_and_checks": [{"for": ["0, (*N)₃SiF, bond to *N (a back bond)", "1, (*N)₂SiF₂, bond to *N (a back bond)"], "about": "Plane-wave PAW DFT on slabs in VASP 6.6.1, with no zero-point terms. A learned potential proposed the structures, r²SCAN+rVV10 converged them, and any other method is a single point on those. Where 17 saddles from the same search were set against experiments, mostly for small molecules on silicon and metals, r²SCAN+rVV10's energy from the gas was off by 0.38 eV on average (70% of their mean size), and too low in 16. Against seven measured activation energies of eliminations from silanes, halodisilanes and germanes in the gas, r²SCAN+rVV10 with zero-point terms was off by 0.18 eV on average (8%), and missed our mark on the changes between like reactions (0.28 eV off, or about 100% of their mean size). On those molecules ωB97M-V (7%) and CCSD(T) (5%) met our marks. The highest step of one atom's removal didn't predict the measured activation energies of eight whole etches of Si and SiO₂, and missed our mark. Three of those, all by halogens or their atoms, had a stage for which no path to a stable product was found, and the other five were off by 0.8 eV on average (about 80%). These checks, and any counts of repeated searches, are from calculations in our DFT code, another code. The quickest 26 of 28 steps that were searched afresh in both codes had the same sort of outcome, though in one a search found only a part of the path. Their r²SCAN+rVV10 barriers and other energies differed by a mean 0.018 eV (under 2%), and by at most 0.05 eV but for two reaction energies (0.13 and 0.28 eV), whose searches probably found different products. The other 2 weren't compared. RPBE has no dispersion term, so can put a state that dispersion binds, as it does a large adsorbed molecule, far too high. The methods' agreement is therefore also counted without it."}, {"for": ["2, (*N)SiF₃, bond to *N (a back bond)"], "about": "Plane-wave PAW DFT on slabs in VASP 6.6.1, with no zero-point terms. A learned potential proposed the structures, r²SCAN+rVV10 converged them, and any other method is a single point on those. Where 17 saddles from the same search were set against experiments, mostly for small molecules on silicon and metals, r²SCAN+rVV10's energy from the gas was off by 0.38 eV on average (70% of their mean size), and too low in 16. Against seven measured activation energies of eliminations from silanes, halodisilanes and germanes in the gas, r²SCAN+rVV10 with zero-point terms was off by 0.18 eV on average (8%), and missed our mark on the changes between like reactions (0.28 eV off, or about 100% of their mean size). On those molecules ωB97M-V (7%) and CCSD(T) (5%) met our marks. The highest step of one atom's removal didn't predict the measured activation energies of eight whole etches of Si and SiO₂, and missed our mark. Three of those, all by halogens or their atoms, had a stage for which no path to a stable product was found, and the other five were off by 0.8 eV on average (about 80%). These checks, and any counts of repeated searches, are from calculations in our DFT code, another code. The quickest 26 of 28 steps that were searched afresh in both codes had the same sort of outcome, though in one a search found only a part of the path. Their r²SCAN+rVV10 barriers and other energies differed by a mean 0.018 eV (under 2%), and by at most 0.05 eV but for two reaction energies (0.13 and 0.28 eV), whose searches probably found different products. The other 2 weren't compared. RPBE has no dispersion term, so can put a state that dispersion binds, as it does a large adsorbed molecule, far too high. The methods' agreement is therefore also counted without it. A value “on a cluster” is a hybrid's on the slab, corrected to the named method on a cluster that is cut from it, and so isn't independent of that hybrid's."}], "members": [{"member": "0, (*N)₃SiF, bond to *N (a back bond)", "note": "No path was found."}, {"member": "1, (*N)₂SiF₂, bond to *N (a back bond)", "note": "A proton is held on the way by the surface's own N, so the surface helps this path as a base or a relay would. The acid forms again before its F binds, and gives its proton to a neighbouring NH₂, from which the water relays it at the highest saddle. ", "r²SCAN+rVV10": 1.02, "HSE06-D3(BJ)": 1.17, "rev-vdW-DF2": 1.09, "RPBE": 1.14}, {"member": "2, (*N)SiF₃, bond to *N (a back bond)", "r²SCAN+rVV10": 1.07, "HSE06-D3(BJ)": 1.19, "rev-vdW-DF2": 1.05, "RPBE": 1.19, "ωB97M-V on a cluster": 1.24}], "agreement": {"margin": 0.03, "all methods but RPBE and ωB97M-V on a cluster": {"on_each_member's_sign": {"agree": 2, "disagree": 0}, "on_each_pair's_order": {"agree": 0, "disagree": 1}}, "all methods": {"on_each_member's_sign": {"agree": 2, "disagree": 0}, "on_each_pair's_order": {"agree": 0, "disagree": 1}}, "HSE06-D3(BJ) against r²SCAN+rVV10": {"on_each_member's_sign": {"agree": 2, "disagree": 0}, "on_each_pair's_order": {"agree": 0, "disagree": 0, "too_close_to_tell": 1}, "mean_difference": 0.135, "mean_absolute_difference_as_percent_of_the_mean_size": 12.9, "mean_absolute_difference_in_changes_between_members_as_percent_of_their_mean_size": 60.0}, "rev-vdW-DF2 against r²SCAN+rVV10": {"on_each_member's_sign": {"agree": 2, "disagree": 0}, "on_each_pair's_order": {"agree": 0, "disagree": 1}, "mean_difference": 0.025, "mean_absolute_difference_as_percent_of_the_mean_size": 4.3, "mean_absolute_difference_in_changes_between_members_as_percent_of_their_mean_size": 180.0}, "RPBE against r²SCAN+rVV10": {"on_each_member's_sign": {"agree": 2, "disagree": 0}, "on_each_pair's_order": {"agree": 1, "disagree": 0}, "mean_difference": 0.12, "mean_absolute_difference_as_percent_of_the_mean_size": 11.5, "mean_absolute_difference_in_changes_between_members_as_percent_of_their_mean_size": 0.0}}}, {"quantity": "the largest rise on the whole way from the reactants to the products, any desorption included, in eV", "methods_and_checks": [{"for": ["0, (*N)₃SiF, bond to *N (a back bond)", "1, (*N)₂SiF₂, bond to *N (a back bond)"], "about": "Plane-wave PAW DFT on slabs in VASP 6.6.1, with no zero-point terms. A learned potential proposed the structures, r²SCAN+rVV10 converged them, and any other method is a single point on those. Where 17 saddles from the same search were set against experiments, mostly for small molecules on silicon and metals, r²SCAN+rVV10's energy from the gas was off by 0.38 eV on average (70% of their mean size), and too low in 16. Against seven measured activation energies of eliminations from silanes, halodisilanes and germanes in the gas, r²SCAN+rVV10 with zero-point terms was off by 0.18 eV on average (8%), and missed our mark on the changes between like reactions (0.28 eV off, or about 100% of their mean size). On those molecules ωB97M-V (7%) and CCSD(T) (5%) met our marks. The highest step of one atom's removal didn't predict the measured activation energies of eight whole etches of Si and SiO₂, and missed our mark. Three of those, all by halogens or their atoms, had a stage for which no path to a stable product was found, and the other five were off by 0.8 eV on average (about 80%). These checks, and any counts of repeated searches, are from calculations in our DFT code, another code. The quickest 26 of 28 steps that were searched afresh in both codes had the same sort of outcome, though in one a search found only a part of the path. Their r²SCAN+rVV10 barriers and other energies differed by a mean 0.018 eV (under 2%), and by at most 0.05 eV but for two reaction energies (0.13 and 0.28 eV), whose searches probably found different products. The other 2 weren't compared. RPBE has no dispersion term, so can put a state that dispersion binds, as it does a large adsorbed molecule, far too high. The methods' agreement is therefore also counted without it."}, {"for": ["2, (*N)SiF₃, bond to *N (a back bond)"], "about": "Plane-wave PAW DFT on slabs in VASP 6.6.1, with no zero-point terms. A learned potential proposed the structures, r²SCAN+rVV10 converged them, and any other method is a single point on those. Where 17 saddles from the same search were set against experiments, mostly for small molecules on silicon and metals, r²SCAN+rVV10's energy from the gas was off by 0.38 eV on average (70% of their mean size), and too low in 16. Against seven measured activation energies of eliminations from silanes, halodisilanes and germanes in the gas, r²SCAN+rVV10 with zero-point terms was off by 0.18 eV on average (8%), and missed our mark on the changes between like reactions (0.28 eV off, or about 100% of their mean size). On those molecules ωB97M-V (7%) and CCSD(T) (5%) met our marks. The highest step of one atom's removal didn't predict the measured activation energies of eight whole etches of Si and SiO₂, and missed our mark. Three of those, all by halogens or their atoms, had a stage for which no path to a stable product was found, and the other five were off by 0.8 eV on average (about 80%). These checks, and any counts of repeated searches, are from calculations in our DFT code, another code. The quickest 26 of 28 steps that were searched afresh in both codes had the same sort of outcome, though in one a search found only a part of the path. Their r²SCAN+rVV10 barriers and other energies differed by a mean 0.018 eV (under 2%), and by at most 0.05 eV but for two reaction energies (0.13 and 0.28 eV), whose searches probably found different products. The other 2 weren't compared. RPBE has no dispersion term, so can put a state that dispersion binds, as it does a large adsorbed molecule, far too high. The methods' agreement is therefore also counted without it. A value “on a cluster” is a hybrid's on the slab, corrected to the named method on a cluster that is cut from it, and so isn't independent of that hybrid's."}], "members": [{"member": "0, (*N)₃SiF, bond to *N (a back bond)", "note": "No path was found."}, {"member": "1, (*N)₂SiF₂, bond to *N (a back bond)", "note": "A proton is held on the way by the surface's own N, so the surface helps this path as a base or a relay would. The acid forms again before its F binds, and gives its proton to a neighbouring NH₂, from which the water relays it at the highest saddle. ", "r²SCAN+rVV10": 1.02, "HSE06-D3(BJ)": 1.17, "rev-vdW-DF2": 1.09, "RPBE": 1.14}, {"member": "2, (*N)SiF₃, bond to *N (a back bond)", "note": "It includes the relay's own desorption.", "r²SCAN+rVV10": 1.6, "HSE06-D3(BJ)": 1.51, "rev-vdW-DF2": 1.43, "RPBE": 1.19, "ωB97M-V on a cluster": 1.55}], "agreement": {"margin": 0.03, "all methods but RPBE and ωB97M-V on a cluster": {"on_each_member's_sign": {"agree": 2, "disagree": 0}, "on_each_pair's_order": {"agree": 1, "disagree": 0}}, "all methods": {"on_each_member's_sign": {"agree": 2, "disagree": 0}, "on_each_pair's_order": {"agree": 1, "disagree": 0}}, "HSE06-D3(BJ) against r²SCAN+rVV10": {"on_each_member's_sign": {"agree": 2, "disagree": 0}, "on_each_pair's_order": {"agree": 1, "disagree": 0}, "mean_difference": 0.03, "mean_absolute_difference_as_percent_of_the_mean_size": 9.2, "mean_absolute_difference_in_changes_between_members_as_percent_of_their_mean_size": 41.4}, "rev-vdW-DF2 against r²SCAN+rVV10": {"on_each_member's_sign": {"agree": 2, "disagree": 0}, "on_each_pair's_order": {"agree": 1, "disagree": 0}, "mean_difference": -0.05, "mean_absolute_difference_as_percent_of_the_mean_size": 9.2, "mean_absolute_difference_in_changes_between_members_as_percent_of_their_mean_size": 41.4}, "RPBE against r²SCAN+rVV10": {"on_each_member's_sign": {"agree": 2, "disagree": 0}, "on_each_pair's_order": {"agree": 1, "disagree": 0}, "mean_difference": -0.145, "mean_absolute_difference_as_percent_of_the_mean_size": 20.2, "mean_absolute_difference_in_changes_between_members_as_percent_of_their_mean_size": 91.4}}}, {"quantity": "the saddle's energy from the gas, in eV", "methods_and_checks": [{"for": ["0, (*N)₃SiF, bond to *N (a back bond)", "1, (*N)₂SiF₂, bond to *N (a back bond)"], "about": "Plane-wave PAW DFT on slabs in VASP 6.6.1, with no zero-point terms. A learned potential proposed the structures, r²SCAN+rVV10 converged them, and any other method is a single point on those. Where 17 saddles from the same search were set against experiments, mostly for small molecules on silicon and metals, r²SCAN+rVV10's energy from the gas was off by 0.38 eV on average (70% of their mean size), and too low in 16. Against seven measured activation energies of eliminations from silanes, halodisilanes and germanes in the gas, r²SCAN+rVV10 with zero-point terms was off by 0.18 eV on average (8%), and missed our mark on the changes between like reactions (0.28 eV off, or about 100% of their mean size). On those molecules ωB97M-V (7%) and CCSD(T) (5%) met our marks. The highest step of one atom's removal didn't predict the measured activation energies of eight whole etches of Si and SiO₂, and missed our mark. Three of those, all by halogens or their atoms, had a stage for which no path to a stable product was found, and the other five were off by 0.8 eV on average (about 80%). These checks, and any counts of repeated searches, are from calculations in our DFT code, another code. The quickest 26 of 28 steps that were searched afresh in both codes had the same sort of outcome, though in one a search found only a part of the path. Their r²SCAN+rVV10 barriers and other energies differed by a mean 0.018 eV (under 2%), and by at most 0.05 eV but for two reaction energies (0.13 and 0.28 eV), whose searches probably found different products. The other 2 weren't compared. RPBE has no dispersion term, so can put a state that dispersion binds, as it does a large adsorbed molecule, far too high. The methods' agreement is therefore also counted without it."}, {"for": ["2, (*N)SiF₃, bond to *N (a back bond)"], "about": "Plane-wave PAW DFT on slabs in VASP 6.6.1, with no zero-point terms. A learned potential proposed the structures, r²SCAN+rVV10 converged them, and any other method is a single point on those. Where 17 saddles from the same search were set against experiments, mostly for small molecules on silicon and metals, r²SCAN+rVV10's energy from the gas was off by 0.38 eV on average (70% of their mean size), and too low in 16. Against seven measured activation energies of eliminations from silanes, halodisilanes and germanes in the gas, r²SCAN+rVV10 with zero-point terms was off by 0.18 eV on average (8%), and missed our mark on the changes between like reactions (0.28 eV off, or about 100% of their mean size). On those molecules ωB97M-V (7%) and CCSD(T) (5%) met our marks. The highest step of one atom's removal didn't predict the measured activation energies of eight whole etches of Si and SiO₂, and missed our mark. Three of those, all by halogens or their atoms, had a stage for which no path to a stable product was found, and the other five were off by 0.8 eV on average (about 80%). These checks, and any counts of repeated searches, are from calculations in our DFT code, another code. The quickest 26 of 28 steps that were searched afresh in both codes had the same sort of outcome, though in one a search found only a part of the path. Their r²SCAN+rVV10 barriers and other energies differed by a mean 0.018 eV (under 2%), and by at most 0.05 eV but for two reaction energies (0.13 and 0.28 eV), whose searches probably found different products. The other 2 weren't compared. RPBE has no dispersion term, so can put a state that dispersion binds, as it does a large adsorbed molecule, far too high. The methods' agreement is therefore also counted without it. A value “on a cluster” is a hybrid's on the slab, corrected to the named method on a cluster that is cut from it, and so isn't independent of that hybrid's."}], "members": [{"member": "0, (*N)₃SiF, bond to *N (a back bond)", "note": "No path was found."}, {"member": "1, (*N)₂SiF₂, bond to *N (a back bond)", "note": "A proton is held on the way by the surface's own N, so the surface helps this path as a base or a relay would. The acid forms again before its F binds, and gives its proton to a neighbouring NH₂, from which the water relays it at the highest saddle. ", "r²SCAN+rVV10": -0.53, "HSE06-D3(BJ)": -0.26, "rev-vdW-DF2": -0.35, "RPBE": 0.48}, {"member": "2, (*N)SiF₃, bond to *N (a back bond)", "r²SCAN+rVV10": -0.5, "HSE06-D3(BJ)": -0.25, "rev-vdW-DF2": -0.43, "RPBE": 0.49, "ωB97M-V on a cluster": -0.21}], "agreement": {"margin": 0.03, "all methods but RPBE and ωB97M-V on a cluster": {"on_each_member's_sign": {"agree": 2, "disagree": 0}, "on_each_pair's_order": {"agree": 0, "disagree": 0, "too_close_to_tell": 1}}, "all methods": {"on_each_member's_sign": {"agree": 0, "disagree": 2}, "on_each_pair's_order": {"agree": 0, "disagree": 0, "too_close_to_tell": 1}}, "HSE06-D3(BJ) against r²SCAN+rVV10": {"on_each_member's_sign": {"agree": 2, "disagree": 0}, "on_each_pair's_order": {"agree": 0, "disagree": 0, "too_close_to_tell": 1}, "mean_difference": 0.26, "mean_absolute_difference_as_percent_of_the_mean_size": 50.5, "mean_absolute_difference_in_changes_between_members_as_percent_of_their_mean_size": 66.7}, "rev-vdW-DF2 against r²SCAN+rVV10": {"on_each_member's_sign": {"agree": 2, "disagree": 0}, "on_each_pair's_order": {"agree": 0, "disagree": 0, "too_close_to_tell": 1}, "mean_difference": 0.125, "mean_absolute_difference_as_percent_of_the_mean_size": 24.3, "mean_absolute_difference_in_changes_between_members_as_percent_of_their_mean_size": 366.7}, "RPBE against r²SCAN+rVV10": {"on_each_member's_sign": {"agree": 0, "disagree": 2}, "on_each_pair's_order": {"agree": 0, "disagree": 0, "too_close_to_tell": 1}, "mean_difference": 1.0, "mean_absolute_difference_as_percent_of_the_mean_size": 194.2, "mean_absolute_difference_in_changes_between_members_as_percent_of_their_mean_size": 66.7}}}, {"quantity": "the reaction energy, in eV", "methods_and_checks": [{"for": ["0, (*N)₃SiF, bond to *N (a back bond)", "1, (*N)₂SiF₂, bond to *N (a back bond)"], "about": "Plane-wave PAW DFT on slabs in VASP 6.6.1, with no zero-point terms. A learned potential proposed the structures, r²SCAN+rVV10 converged them, and any other method is a single point on those. Where 17 saddles from the same search were set against experiments, mostly for small molecules on silicon and metals, r²SCAN+rVV10's energy from the gas was off by 0.38 eV on average (70% of their mean size), and too low in 16. Against seven measured activation energies of eliminations from silanes, halodisilanes and germanes in the gas, r²SCAN+rVV10 with zero-point terms was off by 0.18 eV on average (8%), and missed our mark on the changes between like reactions (0.28 eV off, or about 100% of their mean size). On those molecules ωB97M-V (7%) and CCSD(T) (5%) met our marks. The highest step of one atom's removal didn't predict the measured activation energies of eight whole etches of Si and SiO₂, and missed our mark. Three of those, all by halogens or their atoms, had a stage for which no path to a stable product was found, and the other five were off by 0.8 eV on average (about 80%). These checks, and any counts of repeated searches, are from calculations in our DFT code, another code. The quickest 26 of 28 steps that were searched afresh in both codes had the same sort of outcome, though in one a search found only a part of the path. Their r²SCAN+rVV10 barriers and other energies differed by a mean 0.018 eV (under 2%), and by at most 0.05 eV but for two reaction energies (0.13 and 0.28 eV), whose searches probably found different products. The other 2 weren't compared. RPBE has no dispersion term, so can put a state that dispersion binds, as it does a large adsorbed molecule, far too high. The methods' agreement is therefore also counted without it."}, {"for": ["2, (*N)SiF₃, bond to *N (a back bond)"], "about": "Plane-wave PAW DFT on slabs in VASP 6.6.1, with no zero-point terms. A learned potential proposed the structures, r²SCAN+rVV10 converged them, and any other method is a single point on those. Where 17 saddles from the same search were set against experiments, mostly for small molecules on silicon and metals, r²SCAN+rVV10's energy from the gas was off by 0.38 eV on average (70% of their mean size), and too low in 16. Against seven measured activation energies of eliminations from silanes, halodisilanes and germanes in the gas, r²SCAN+rVV10 with zero-point terms was off by 0.18 eV on average (8%), and missed our mark on the changes between like reactions (0.28 eV off, or about 100% of their mean size). On those molecules ωB97M-V (7%) and CCSD(T) (5%) met our marks. The highest step of one atom's removal didn't predict the measured activation energies of eight whole etches of Si and SiO₂, and missed our mark. Three of those, all by halogens or their atoms, had a stage for which no path to a stable product was found, and the other five were off by 0.8 eV on average (about 80%). These checks, and any counts of repeated searches, are from calculations in our DFT code, another code. The quickest 26 of 28 steps that were searched afresh in both codes had the same sort of outcome, though in one a search found only a part of the path. Their r²SCAN+rVV10 barriers and other energies differed by a mean 0.018 eV (under 2%), and by at most 0.05 eV but for two reaction energies (0.13 and 0.28 eV), whose searches probably found different products. The other 2 weren't compared. RPBE has no dispersion term, so can put a state that dispersion binds, as it does a large adsorbed molecule, far too high. The methods' agreement is therefore also counted without it. A value “on a cluster” is a hybrid's on the slab, corrected to the named method on a cluster that is cut from it, and so isn't independent of that hybrid's."}], "members": [{"member": "0, (*N)₃SiF, bond to *N (a back bond)", "note": "It's to the lowest product found. The first search's product gives -0.47 eV in r²SCAN+rVV10.", "r²SCAN+rVV10": -0.69, "HSE06-D3(BJ)": -0.49, "rev-vdW-DF2": -0.61, "RPBE": -0.3}, {"member": "1, (*N)₂SiF₂, bond to *N (a back bond)", "note": "It's to the lowest product found, which is at another bond or site than the path. The path's own is -1.11 eV in r²SCAN+rVV10. The lowest product also has Si79–N104 formed, which its energy includes.", "r²SCAN+rVV10": -1.26, "HSE06-D3(BJ)": -1.17, "rev-vdW-DF2": -1.06, "RPBE": -0.79}, {"member": "2, (*N)SiF₃, bond to *N (a back bond)", "r²SCAN+rVV10": -0.4, "HSE06-D3(BJ)": -0.24, "rev-vdW-DF2": -0.38, "RPBE": -1.07, "ωB97M-V on a cluster": -0.31}], "agreement": {"margin": 0.03, "all methods but RPBE and ωB97M-V on a cluster": {"on_each_member's_sign": {"agree": 3, "disagree": 0}, "on_each_pair's_order": {"agree": 3, "disagree": 0}}, "all methods": {"on_each_member's_sign": {"agree": 3, "disagree": 0}, "on_each_pair's_order": {"agree": 1, "disagree": 2}}, "HSE06-D3(BJ) against r²SCAN+rVV10": {"on_each_member's_sign": {"agree": 3, "disagree": 0}, "on_each_pair's_order": {"agree": 3, "disagree": 0}, "mean_difference": 0.15, "mean_absolute_difference_as_percent_of_the_mean_size": 19.1, "mean_absolute_difference_in_changes_between_members_as_percent_of_their_mean_size": 12.8}, "rev-vdW-DF2 against r²SCAN+rVV10": {"on_each_member's_sign": {"agree": 3, "disagree": 0}, "on_each_pair's_order": {"agree": 3, "disagree": 0}, "mean_difference": 0.1, "mean_absolute_difference_as_percent_of_the_mean_size": 12.8, "mean_absolute_difference_in_changes_between_members_as_percent_of_their_mean_size": 20.9}, "RPBE against r²SCAN+rVV10": {"on_each_member's_sign": {"agree": 3, "disagree": 0}, "on_each_pair's_order": {"agree": 1, "disagree": 2}, "mean_difference": 0.0633, "mean_absolute_difference_as_percent_of_the_mean_size": 65.1, "mean_absolute_difference_in_changes_between_members_as_percent_of_their_mean_size": 132.6}}}, {"quantity": "the adsorption energy, in eV", "methods_and_checks": [{"for": ["1, (*N)₂SiF₂, bond to *N (a back bond)"], "about": "Plane-wave PAW DFT on slabs in VASP 6.6.1, with no zero-point terms. A learned potential proposed the structures, r²SCAN+rVV10 converged them, and any other method is a single point on those. Where 17 saddles from the same search were set against experiments, mostly for small molecules on silicon and metals, r²SCAN+rVV10's energy from the gas was off by 0.38 eV on average (70% of their mean size), and too low in 16. Against seven measured activation energies of eliminations from silanes, halodisilanes and germanes in the gas, r²SCAN+rVV10 with zero-point terms was off by 0.18 eV on average (8%), and missed our mark on the changes between like reactions (0.28 eV off, or about 100% of their mean size). On those molecules ωB97M-V (7%) and CCSD(T) (5%) met our marks. The highest step of one atom's removal didn't predict the measured activation energies of eight whole etches of Si and SiO₂, and missed our mark. Three of those, all by halogens or their atoms, had a stage for which no path to a stable product was found, and the other five were off by 0.8 eV on average (about 80%). These checks, and any counts of repeated searches, are from calculations in our DFT code, another code. The quickest 26 of 28 steps that were searched afresh in both codes had the same sort of outcome, though in one a search found only a part of the path. Their r²SCAN+rVV10 barriers and other energies differed by a mean 0.018 eV (under 2%), and by at most 0.05 eV but for two reaction energies (0.13 and 0.28 eV), whose searches probably found different products. The other 2 weren't compared. RPBE has no dispersion term, so can put a state that dispersion binds, as it does a large adsorbed molecule, far too high. The methods' agreement is therefore also counted without it."}, {"for": ["2, (*N)SiF₃, bond to *N (a back bond)"], "about": "Plane-wave PAW DFT on slabs in VASP 6.6.1, with no zero-point terms. A learned potential proposed the structures, r²SCAN+rVV10 converged them, and any other method is a single point on those. Where 17 saddles from the same search were set against experiments, mostly for small molecules on silicon and metals, r²SCAN+rVV10's energy from the gas was off by 0.38 eV on average (70% of their mean size), and too low in 16. Against seven measured activation energies of eliminations from silanes, halodisilanes and germanes in the gas, r²SCAN+rVV10 with zero-point terms was off by 0.18 eV on average (8%), and missed our mark on the changes between like reactions (0.28 eV off, or about 100% of their mean size). On those molecules ωB97M-V (7%) and CCSD(T) (5%) met our marks. The highest step of one atom's removal didn't predict the measured activation energies of eight whole etches of Si and SiO₂, and missed our mark. Three of those, all by halogens or their atoms, had a stage for which no path to a stable product was found, and the other five were off by 0.8 eV on average (about 80%). These checks, and any counts of repeated searches, are from calculations in our DFT code, another code. The quickest 26 of 28 steps that were searched afresh in both codes had the same sort of outcome, though in one a search found only a part of the path. Their r²SCAN+rVV10 barriers and other energies differed by a mean 0.018 eV (under 2%), and by at most 0.05 eV but for two reaction energies (0.13 and 0.28 eV), whose searches probably found different products. The other 2 weren't compared. RPBE has no dispersion term, so can put a state that dispersion binds, as it does a large adsorbed molecule, far too high. The methods' agreement is therefore also counted without it. A value “on a cluster” is a hybrid's on the slab, corrected to the named method on a cluster that is cut from it, and so isn't independent of that hybrid's."}], "members": [{"member": "1, (*N)₂SiF₂, bond to *N (a back bond)", "r²SCAN+rVV10": -1.55, "HSE06-D3(BJ)": -1.43, "rev-vdW-DF2": -1.44, "RPBE": -0.66}, {"member": "2, (*N)SiF₃, bond to *N (a back bond)", "r²SCAN+rVV10": -1.57, "HSE06-D3(BJ)": -1.45, "rev-vdW-DF2": -1.48, "RPBE": -0.71, "ωB97M-V on a cluster": -1.46}], "agreement": {"margin": 0.03, "all methods but RPBE and ωB97M-V on a cluster": {"on_each_member's_sign": {"agree": 2, "disagree": 0}, "on_each_pair's_order": {"agree": 0, "disagree": 0, "too_close_to_tell": 1}}, "all methods": {"on_each_member's_sign": {"agree": 2, "disagree": 0}, "on_each_pair's_order": {"agree": 0, "disagree": 0, "too_close_to_tell": 1}}, "HSE06-D3(BJ) against r²SCAN+rVV10": {"on_each_member's_sign": {"agree": 2, "disagree": 0}, "on_each_pair's_order": {"agree": 0, "disagree": 0, "too_close_to_tell": 1}, "mean_difference": 0.12, "mean_absolute_difference_as_percent_of_the_mean_size": 7.7, "mean_absolute_difference_in_changes_between_members_as_percent_of_their_mean_size": null}, "rev-vdW-DF2 against r²SCAN+rVV10": {"on_each_member's_sign": {"agree": 2, "disagree": 0}, "on_each_pair's_order": {"agree": 0, "disagree": 0, "too_close_to_tell": 1}, "mean_difference": 0.1, "mean_absolute_difference_as_percent_of_the_mean_size": 6.4, "mean_absolute_difference_in_changes_between_members_as_percent_of_their_mean_size": null}, "RPBE against r²SCAN+rVV10": {"on_each_member's_sign": {"agree": 2, "disagree": 0}, "on_each_pair's_order": {"agree": 0, "disagree": 0, "too_close_to_tell": 1}, "mean_difference": 0.875, "mean_absolute_difference_as_percent_of_the_mean_size": 56.1, "mean_absolute_difference_in_changes_between_members_as_percent_of_their_mean_size": null}}}]}